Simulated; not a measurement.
{"formula": "TiSnO3", "space_group": "R-3", "property": "vacancy", "of": {"defect": "Ti vacancy", "charge": 0}, "method": {"name": "r²SCAN+rVV10 supercell, relaxed in a fixed cell", "program": "dft", "known_error": "In 25 pure metals the vacancy's energy was 0.3 eV from the measured one on average and up to 1.1 eV off, and five vacancies other than O's in compounds with a gap were 0.2 to 1.1 eV too low; no alloy or metallic compound was checked, and of magnetic compounds only two oxides, whose O vacancies were 0.3 and 0.9 eV too high."}, "notes": ["Only the neutral defect was calculated, though in a crystal with a gap a charged one may cost less.", "The values leave out spin–orbit coupling.", "The remaining notes are on the crystal's structure and ground state.", "The gap in r²SCAN+rVV10 is typically 20 to 30% too narrow, by our tests."], "values": {"formation_energy_with_its_atom_put_in_its_element_eV": null, "element_as": null, "change_of_net_moment_muB": null}, "structure": {"cell": {"a": 5.061, "c": 20.541}, "sites": [["Ti", "6c", 0, 0, 0.1701], ["Sn", "6c", 0, 0, 0.393], ["O", "18f", 0.0012, 0.3554, 0.5519]], "relaxed_in": "r²SCAN+rVV10", "starting_structure": "a calculated one from the Materials Project"}, "ground_state": {"method": "r²SCAN+rVV10", "program": "dft", "energy_above_hull_meV_per_atom": 27, "magnetic_order": "none"}, "notes_on_the_results": {"notes": ["Its energy isn't settled. The electrons or holes that it frees crowd the bands of so small a supercell, which can make its energy far too high. In a supercell of 70 atoms that repeats every 10.3 Å, the calculation gave 9.87 eV for the vacancy, against ω-Ti (space group P6/mmm, lower in r²SCAN+rVV10 than its usual form). That is after 1.63 eV was taken off, by an estimate, for electrons or holes that crowd the bands. A lone vacancy's energy in this crystal may be very different, so nothing here counts as a value. A learned potential (PET-OMat) gave DFT its first guess. Six further starting structures for DFT had a new bond or two between the vacancy's anions. Those gave no clearly lower form."]}, "run_times": {"this_property": ["The learned potential PET-OMat, relaxations of a supercell with a vacancy (69 atoms, 1 defect position): 77 s on 16 vCPUs (AMD EPYC).", "r²SCAN+rVV10 relaxation in a fixed cell, 10 runs (9 k-points): from 32 s (69 atoms, 6 steps) to 1.7 min (69 atoms, 12 steps) on 16 vCPUs (AMD EPYC), summing to 12 min.", "r²SCAN+rVV10 single point, 20 runs (69 atoms): from 17 s (9 k-points) to 2.0 min (9 k-points, spin-polarised) on 16 vCPUs (AMD EPYC), summing to 20 min.", "r²SCAN+rVV10 single point, 2 runs (10 atoms): 6 s (63 k-points) and 8 s (189 k-points) on 4 vCPUs (AMD EPYC).", "Together these used 8.9 vCPU-hours.", "Its runs, timed or not, include those on the perfect crystal, but not any shared ones behind its element's energy."]}}